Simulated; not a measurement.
{"formula": "ReBr2Cl2", "space_group": "C2/m", "property": "effective masses", "method": {"name": "r²SCAN+rVV10 without spin–orbit coupling or phonons, as the bare bands' conductivity masses, averaged over each edge's carriers at 300 K", "program": "The DFT code and BoltzTraP2 26.3.1", "known_error": "We have no test on magnets or on bands as narrow as its holes', whose masses depend strongly on the functional, and whose real carriers often hop as small polarons."}, "notes": ["A carrier's mass is the harmonic mean over directions.", "The distance to the next band is the least at one k-point, among the states within 0.1 eV of the edge.", "Spin–orbit coupling on its heavy atoms can change the masses markedly.", "The moments are held in their order, which a real crystal may have lost at 300 K. Another order, even of nearly the same energy, can halve or double a heavy mass.", "The remaining notes are on the crystal's structure and ground state.", "The crystal's structure is within 0.1 Å of space group Immm.", "Without a U, the gap in r²SCAN+rVV10 of a compound with moments on an open d shell can be several times too narrow.", "With spin–orbit coupling a gap in r²SCAN+rVV10 is usually too narrow, so it needn't be nearer the real one than the gap without.", "The magnetic orders were compared without spin–orbit coupling, which is strong on Re, and can change which is lowest.", "r²SCAN+rVV10 can choose the wrong magnetic order, or give one to a crystal that really has none."], "caution": "Some of these results are doubtful; see the notes after them.", "values": {"electron_mass_mₑ": 2.4, "electron_masses_by_direction_mₑ": {"at 3° from the normal to the bc plane": 1.7, "at 3° from c": 1.9, "along b": 8.9}, "electron_density_of_states_mass_mₑ": 3.2, "effective_density_of_conduction_states_at_300_K_per_cm3": 1.4e+20, "distance_to_the_next_conduction_band_of_its_spin_eV": 0.07, "hole_mass_mₑ": 3.1, "hole_masses_by_direction_mₑ": {"at 20° from a": 2.3, "at 20° from the normal to the ab plane": 2.9, "along b": 5.0}, "hole_density_of_states_mass_mₑ": 3.3, "effective_density_of_valence_states_at_300_K_per_cm3": 1.5e+20, "distance_to_the_next_valence_band_of_its_spin_eV": 0.0}, "structure": {"cell": {"a": 12.187, "b": 6.679, "c": 7.95, "beta": 130.53}, "sites": [["Re", "4g", 0, 0.2045, 0], ["Br", "4i", 0.2227, 0, 0.2207], ["Br", "4i", 0.3163, 0, 0.8179], ["Cl", "8j", 0.001, 0.2334, 0.2898]], "relaxed_in": "r²SCAN+rVV10", "starting_structure": "a calculated one from the Open Quantum Materials Database"}, "ground_state": {"method": "r²SCAN+rVV10", "program": "dft", "energy_above_hull_meV_per_atom": 0, "magnetic_order": "antiferromagnetic"}, "notes_on_the_results": {"notes": ["The gap of these bands, 1.14 eV, is well under HSE06's, 2.10, so their edges may be other states than the real ones, or have other shapes.", "The magnetic cell is twice as large as the crystal's primitive cell. That folds the bands, so the next band can be the same one, brought from another wavevector."]}, "run_times": {"this_property": ["r²SCAN+rVV10 single point with band energies, 6 runs (20 atoms, 80 k-points, spin-polarised): from 28 s (bands at 34 k-points) to 98 s (bands at 320 k-points) on 16 vCPUs, summing to 6.0 min.", "BoltzTraP2, band interpolation and Boltzmann transport (20 atoms, 22 bands, 562 irreducible k-points): 20 s on 4 vCPUs (AMD EPYC).", "Together these used 97 vCPU-minutes."]}}